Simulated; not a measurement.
{"material": "amorphous SiO₂/largely crystalline HfO₂ with an oxide layer of 75% Ta and 25% Sn", "family": "dipole layers between amorphous silica and largely crystalline hafnia", "design": {"dopant": "Ta", "codopant": "Sn", "share": 25}, "added_cations_1e14_per_cm2": {"Sn": 1.81, "Ta": 5.44}, "method": "Learned potentials made this structure. NEP89 quenched the two films, and PET-MAD relaxed them, and then, with every mass set to 25 u, melted the middle of the stack at 5000 K, held it at 3200 K for 4.5 ps, cooled it to 1400 K in 9 ps and then to 100 K, and relaxed it. r²SCAN at 500 eV (PAW, Γ point, dipole correction) then relaxed it for up to 12 steps, towards 0.12 eV/Å. Atoms tagged 0 stayed where the potentials put them, and those tagged 2 moved as one body. The undoped stacks' and crystalline oxides' values were calculated beforehand in the DFT code, with the same PAW files. A threshold shift is the vacuum step of a blank, which is the same stack with a layer of HfO₂, less this stack's.", "check_against_measurements": "This method missed its check: for six elements, differences between mean shifts were 0.32 V off, where 0.25 was allowed and predicting no change gives 0.44. That supports a large change's direction, and not its size. The other quantities are unchecked. No measured shift was compared for Sn.", "limits": "There is no silicon channel, gate metal or fixed charge, and the layer was put at the interface by hand. The potentials have no explicit long-range electrostatics. PET-MAD's energies favour large dipoles more than r²SCAN's do, so it probably exaggerates differences between layers. The slab's free faces can set its gap. The melt's height is fixed by an assumed volume for each oxide, which the added thickness mostly repeats.", "note": "This is one small glass. Its step scatters from glass to glass by 0.6 to 1.2 V, depending on the layer, so only the mean of many is a prediction. A state's shares are as the DFT code divides it among the atoms, and another division would give other shares.", "zero_of_the_shifts": "The blank only adds HfO₂ to HfO₂, which should shift nothing, yet its vacuum step lies 0.26 ± 0.05 V from that of the stack with no layer, for an unknown cause. So the zero of these shifts is unsure by about that much, and those from the blank were mostly more negative than the measured ones. This layer's mean shift is negative from the blank and positive from the stack with no layer, so the calculation doesn't show which way it moves a threshold.", "threshold_shift_of_all_cells_V": {"mean": -0.155, "standard_error": 0.073, "cells": 118, "mean_from_the_stack_with_no_layer": 0.145}, "r2SCAN": {"vacuum_step_hafnia_less_silica_eV": -1.057, "slab_gap_eV": 3.55, "highest_filled_state_shares": {"O": 0.95, "Si": 0.0, "Hf": 0.04, "Ta": 0.0, "Sn": 0.0}, "lowest_empty_state_shares": {"O": 0.49, "Si": 0.05, "Hf": 0.01, "Ta": 0.19, "Sn": 0.27}, "threshold_shift_V": -0.209, "largest_force_left_eV_per_angstrom": 0.11, "dopants": {"Sn": {"effective_coordination_number": 4.68, "oxygen_bond_angstrom": 2.01, "share_of_its_oxygens_on_Si": 0.56, "share_of_its_oxygens_on_Hf": 0.11}, "Ta": {"effective_coordination_number": 5.1, "oxygen_bond_angstrom": 1.943, "share_of_its_oxygens_on_Si": 0.37, "share_of_its_oxygens_on_Hf": 0.41}}, "Si_O_Si_bridges": 40, "oxygens_on_one_Si": 16, "O_O_bonds": 0}, "structure_from_the_learned_potentials": {"cell_angstrom": [10.5, 10.5, 30.0], "elements": "O O Si O O O O O O Si Si O Si Si Si O O O Si O O O Si O O O Si Si O O Si O O O Si O Si O O Si O O O O O Si O Si O Si Si O O Si Si Si O O O O O Si O O O O Si Si O O O O Hf O O Hf Hf O O Hf O O O Hf O O O O O O O O O Hf O O O Hf Hf O O Hf O Hf O O Hf O Hf O Hf O O O Hf O Hf Hf O O O O O Hf Hf O Hf Hf Hf Hf O O O O O O Hf O O O O Hf O O O Ta O O O O O O O O O O Ta Sn O O Ta O O Ta O Sn O Ta O O Ta", "tags": "011110111000001011111011111000010110111000100010011000110110111011010101211221211111222112112222112221111222212121111222221121121111112211222222111111111111111111111111111", "positions_angstrom": [[4.499, 5.243, 8.258], [1.763, 2.435, 10.076], [3.548, 1.06, 13.591], [5.133, 5.488, 18.027], [3.398, 8.66, 12.037], [5.368, 9.921, 8.088], [6.356, 2.923, 12.145], [6.179, 10.196, 14.801], [9.838, 3.39, 9.533], [0.792, 3.009, 8.909], [7.914, 2.068, 6.634], [8.447, 5.785, 8.768], [2.76, 0.124, 5.894], [0.438, 2.083, 6.124], [9.248, 4.87, 9.907], [2.792, 8.955, 5.48], [0.195, 2.312, 12.198], [9.359, 7.602, 11.908], [1.445, 6.521, 17.502], [8.252, 4.493, 11.09], [1.13, 8.242, 10.536], [0.823, 3.657, 5.739], [4.643, 7.599, 11.958], [6.071, 1.08, 10.146], [0.672, 8.12, 14.834], [9.882, 4.418, 13.967], [1.529, 1.674, 11.485], [3.788, 9.513, 8.282], [1.086, 4.467, 8.19], [6.609, 2.054, 5.629], [2.963, 7.455, 6.311], [4.761, 7.088, 10.382], [4.731, 3.863, 6.004], [4.737, 0.855, 12.506], [4.483, 5.541, 9.889], [4.02, 1.155, 5.475], [2.701, 5.594, 12.293], [10.461, 5.821, 10.359], [5.203, 9.989, 17.159], [8.201, 5.135, 7.311], [9.337, 1.757, 5.881], [6.716, 5.608, 6.742], [7.368, 5.197, 16.098], [8.079, 3.522, 7.338], [2.84, 0.066, 7.513], [6.01, 0.874, 8.504], [5.726, 4.698, 10.471], [5.057, 2.26, 6.162], [9.622, 5.495, 6.54], [7.545, 0.198, 14.101], [6.105, 1.365, 11.768], [3.342, 8.028, 7.788], [1.396, 0.926, 5.434], [5.08, 5.308, 6.729], [2.34, 9.245, 10.95], [6.761, 4.424, 11.687], [7.493, 1.018, 7.825], [1.534, 0.094, 11.354], [0.608, 5.653, 16.433], [1.676, 6.366, 6.328], [3.108, 5.12, 10.744], [5.398, 9.159, 15.782], [7.301, 0.585, 12.55], [4.261, 6.503, 5.931], [3.362, 9.683, 9.8], [8.829, 6.937, 14.713], [0.707, 5.04, 6.678], [0.27, 7.086, 11.315], [0.707, 1.94, 7.706], [2.567, 2.093, 12.711], [5.08, 1.998, 7.775], [8.838, 10.184, 16.916], [9.058, 4.714, 23.027], [5.507, 10.295, 20.937], [2.47, 10.369, 16.904], [3.807, 2.127, 24.133], [7.307, 2.128, 24.135], [3.865, 8.002, 18.933], [5.556, 6.076, 24.508], [2.074, 8.935, 19.199], [2.048, 10.236, 20.845], [6.988, 7.686, 18.677], [0.248, 9.832, 18.968], [8.911, 8.94, 18.834], [0.303, 8.85, 22.751], [9.059, 3.272, 24.557], [3.806, 8.85, 22.748], [5.622, 5.04, 20.796], [9.12, 7.701, 17.12], [3.81, 6.128, 22.549], [7.299, 10.154, 19.068], [9.008, 4.984, 20.899], [7.301, 8.849, 22.75], [9.051, 9.962, 23.034], [7.304, 6.13, 22.549], [9.052, 0.828, 24.507], [5.545, 7.565, 20.684], [0.292, 6.174, 20.454], [5.554, 9.966, 23.037], [7.311, 3.6, 22.741], [2.056, 3.269, 24.551], [0.212, 0.878, 20.357], [1.759, 2.225, 20.324], [5.766, 3.679, 19.113], [5.677, 2.272, 20.691], [0.307, 6.13, 22.548], [5.559, 4.716, 23.026], [5.555, 0.831, 24.514], [0.303, 7.373, 24.137], [9.037, 10.197, 20.893], [3.805, 7.374, 24.137], [7.366, 2.446, 18.884], [9.051, 8.518, 24.562], [9.178, 2.255, 20.634], [9.051, 3.521, 19.035], [3.838, 3.419, 19.668], [7.289, 6.404, 20.481], [0.305, 2.127, 24.131], [2.054, 6.074, 24.504], [3.809, 3.598, 22.739], [2.055, 0.827, 24.504], [0.303, 0.879, 22.548], [2.57, 5.632, 18.301], [7.377, 1.111, 20.474], [7.301, 7.374, 24.138], [2.088, 7.543, 20.684], [2.029, 3.725, 18.941], [2.054, 9.961, 23.032], [5.456, 9.221, 19.256], [3.794, 6.421, 20.339], [0.29, 10.352, 15.624], [2.507, 2.502, 17.438], [2.066, 5.019, 20.869], [9.224, 3.388, 16.779], [3.812, 0.879, 22.55], [2.054, 8.517, 24.56], [3.762, 1.502, 20.587], [0.211, 4.664, 19.024], [7.302, 0.88, 22.551], [0.307, 3.599, 22.737], [5.552, 8.521, 24.566], [2.058, 4.713, 23.026], [9.055, 6.076, 24.506], [5.557, 3.274, 24.552], [3.996, 1.589, 15.063], [9.742, 1.41, 16.402], [0.618, 7.279, 18.724], [8.412, 9.281, 14.062], [8.39, 1.313, 14.948], [6.064, 8.155, 12.52], [10.173, 1.758, 18.309], [3.847, 0.34, 18.979], [9.053, 7.495, 20.304], [2.501, 10.379, 13.907], [4.041, 6.34, 12.823], [2.097, 7.893, 16.945], [3.891, 1.313, 17.006], [9.317, 5.166, 15.728], [6.822, 5.503, 12.888], [5.189, 2.499, 17.539], [0.799, 3.292, 13.712], [1.377, 6.527, 12.357], [0.664, 2.303, 15.254], [9.54, 8.733, 15.59], [7.536, 5.11, 18.794], [7.777, 7.255, 13.043], [2.265, 4.458, 13.384], [2.139, 9.258, 15.436], [6.182, 7.76, 16.072], [3.978, 8.727, 15.162], [6.576, 6.339, 17.305]]}, "structure_after_r2SCAN": {"cell_angstrom": [10.5, 10.5, 30.0], "elements": "O O Si O O O O O O Si Si O Si Si Si O O O Si O O O Si O O O Si Si O O Si O O O Si O Si O O Si O O O O O Si O Si O Si Si O O Si Si Si O O O O O Si O O O O Si Si O O O O Hf O O Hf Hf O O Hf O O O Hf O O O O O O O O O Hf O O O Hf Hf O O Hf O Hf O O Hf O Hf O Hf O O O Hf O Hf Hf O O O O O Hf Hf O Hf Hf Hf Hf O O O O O O Hf O O O O Hf O O O Ta O O O O O O O O O O Ta Sn O O Ta O O Ta O Sn O Ta O O Ta", "tags": "011110111000001011111011111000010110111000100010011000110110111011010101211221211111222112112222112221111222212121111222221121121111112211222222111111111111111111111111111", "positions_angstrom": [[4.499, 5.243, 8.258], [1.785, 2.421, 10.037], [3.568, 1.04, 13.482], [5.208, 5.506, 17.725], [3.398, 8.652, 12.008], [5.368, 9.921, 8.088], [6.321, 2.949, 12.135], [6.238, 10.242, 14.66], [9.832, 3.37, 9.516], [0.792, 3.009, 8.909], [7.914, 2.068, 6.634], [8.447, 5.785, 8.768], [2.76, 0.124, 5.894], [0.438, 2.083, 6.124], [9.253, 4.855, 9.898], [2.792, 8.955, 5.48], [0.205, 2.27, 12.14], [9.378, 7.584, 11.8], [1.551, 6.467, 17.316], [8.274, 4.469, 11.09], [1.173, 8.187, 10.471], [0.823, 3.657, 5.739], [4.658, 7.61, 11.921], [6.076, 1.117, 10.116], [0.717, 8.121, 14.702], [9.943, 4.397, 13.823], [1.526, 1.633, 11.424], [3.788, 9.513, 8.282], [1.086, 4.467, 8.19], [6.609, 2.054, 5.629], [2.963, 7.455, 6.311], [4.75, 7.102, 10.343], [4.731, 3.863, 6.004], [4.769, 0.818, 12.423], [4.501, 5.544, 9.877], [4.02, 1.155, 5.475], [2.742, 5.59, 12.276], [10.498, 5.765, 10.339], [5.253, 9.942, 16.986], [8.201, 5.135, 7.311], [9.337, 1.757, 5.881], [6.716, 5.608, 6.742], [7.459, 5.175, 15.906], [8.079, 3.522, 7.338], [2.84, 0.066, 7.513], [6.01, 0.874, 8.504], [5.775, 4.735, 10.436], [5.057, 2.26, 6.162], [9.622, 5.495, 6.54], [7.614, 0.214, 13.971], [6.122, 1.394, 11.725], [3.342, 8.028, 7.788], [1.396, 0.926, 5.434], [5.08, 5.308, 6.729], [2.342, 9.221, 10.917], [6.776, 4.435, 11.671], [7.493, 1.018, 7.825], [1.497, 0.056, 11.292], [0.716, 5.582, 16.256], [1.676, 6.366, 6.328], [3.142, 5.102, 10.734], [5.461, 9.158, 15.588], [7.368, 0.625, 12.429], [4.261, 6.503, 5.931], [3.375, 9.703, 9.796], [8.913, 6.927, 14.574], [0.707, 5.04, 6.678], [0.305, 7.047, 11.267], [0.707, 1.94, 7.706], [2.608, 2.08, 12.592], [5.08, 1.998, 7.775], [8.856, 10.182, 16.771], [9.074, 4.722, 22.825], [5.516, 10.332, 20.751], [2.535, 10.29, 16.82], [3.822, 2.135, 23.93], [7.322, 2.136, 23.932], [3.872, 8.024, 18.79], [5.571, 6.084, 24.305], [2.069, 8.908, 18.992], [2.074, 10.223, 20.624], [6.997, 7.715, 18.481], [0.252, 9.811, 18.779], [8.899, 8.978, 18.673], [0.318, 8.858, 22.549], [9.075, 3.28, 24.354], [3.822, 8.858, 22.546], [5.63, 5.074, 20.565], [9.151, 7.674, 16.973], [3.826, 6.136, 22.347], [7.301, 10.197, 18.884], [9.028, 4.978, 20.693], [7.316, 8.856, 22.547], [9.067, 9.97, 22.832], [7.32, 6.138, 22.347], [9.068, 0.836, 24.304], [5.576, 7.595, 20.508], [0.317, 6.181, 20.255], [5.57, 9.974, 22.835], [7.327, 3.608, 22.538], [2.071, 3.277, 24.348], [0.254, 0.874, 20.164], [1.81, 2.221, 20.158], [5.797, 3.71, 18.878], [5.727, 2.326, 20.493], [0.323, 6.138, 22.345], [5.575, 4.724, 22.823], [5.571, 0.839, 24.311], [0.319, 7.381, 23.935], [9.057, 10.198, 20.679], [3.821, 7.382, 23.935], [7.41, 2.482, 18.693], [9.066, 8.526, 24.359], [9.208, 2.258, 20.459], [9.08, 3.556, 18.892], [3.884, 3.432, 19.452], [7.298, 6.433, 20.287], [0.321, 2.134, 23.929], [2.07, 6.082, 24.301], [3.825, 3.606, 22.537], [2.07, 0.835, 24.302], [0.318, 0.887, 22.346], [2.66, 5.603, 18.159], [7.401, 1.148, 20.286], [7.317, 7.382, 23.936], [2.076, 7.534, 20.509], [2.056, 3.699, 18.774], [2.07, 9.969, 22.83], [5.474, 9.24, 19.073], [3.801, 6.439, 20.174], [0.35, 10.327, 15.556], [2.543, 2.464, 17.276], [2.09, 5.008, 20.68], [9.28, 3.383, 16.632], [3.828, 0.887, 22.348], [2.07, 8.525, 24.358], [3.83, 1.535, 20.408], [0.257, 4.67, 18.831], [7.318, 0.888, 22.348], [0.323, 3.607, 22.535], [5.568, 8.529, 24.364], [2.074, 4.721, 22.823], [9.071, 6.084, 24.303], [5.573, 3.282, 24.35], [4.026, 1.567, 14.938], [9.79, 1.41, 16.275], [0.698, 7.244, 18.503], [8.457, 9.281, 13.933], [8.473, 1.322, 14.798], [6.095, 8.169, 12.435], [10.243, 1.762, 18.17], [3.963, 0.405, 18.792], [9.086, 7.487, 20.088], [2.493, 10.388, 13.794], [4.075, 6.352, 12.795], [2.223, 7.809, 16.738], [3.945, 1.305, 16.877], [9.404, 5.155, 15.576], [6.844, 5.534, 12.85], [5.249, 2.509, 17.32], [0.864, 3.27, 13.617], [1.402, 6.5, 12.331], [0.723, 2.285, 15.156], [9.584, 8.728, 15.462], [7.577, 5.149, 18.602], [7.806, 7.276, 12.957], [2.342, 4.435, 13.348], [2.194, 9.235, 15.314], [6.286, 7.769, 15.803], [4.042, 8.743, 14.958], [6.669, 6.358, 17.077]]}, "run_times": ["melt and quench of 2 cells with the learned potential PET-MAD, 64 runs (171 atoms): 2,475 to 5,397 s each on 4 vCPUs (AMD EPYC, Intel Xeon).", "r²SCAN relaxation, 128 runs (171 atoms): 139 to 2,448 s each on 16 vCPUs (AMD EPYC, Intel Xeon).", "HSE06 single point, 4 runs (171 atoms): 484 to 1,053 s each on 16 vCPUs (AMD EPYC, Intel Xeon)."]}